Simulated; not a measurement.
{"formula": "La5Ga3", "space_group": "P4/ncc", "property": "Bader charges", "method": {"name": "r²SCAN, with Bader's analysis of the density", "program": "our DFT code", "known_error": "In our tests on over 100 crystals, our DFT code's and VASP's mean charges of an element differed by 0.01 e in the median, and by about 0.3 e at most, in perchlorates, where our DFT code's match a calculation with all the electrons."}, "notes": ["Sites are numbered by element in the order of the structure's list, and are given only where an element's atoms differ by 0.05 e or more.", "A Bader charge is not an oxidation state: in a salt it's usually smaller, and in an alloy it also counts how the atoms share the space.", "Our own script averages the atoms' charges, and gives any maximum of the density on a bond between two like atoms of a non-metal or metalloid to those atoms.", "Electrons between the atoms, as in an electride, count as an atom's unless the density has a maximum there."], "caution": "The crystal's structure or ground state is in some doubt; see the notes after the results.", "values": {"mean_charges_e": {"La": 1.0, "Ga": -1.66}, "charges_of_unlike_sites_e": {"Ga1": -1.92, "Ga2": -1.53}, "mean_basin_volumes_Å3": {"La": 28.6, "Ga": 32.4}}, "structure": {"origin_choice": 2, "cell": {"a": 8.071, "c": 14.77}, "sites": [["La", "4c", 0.25, 0.25, 0.2132], ["La", "16g", 0.0631, 0.5884, 0.103], ["Ga", "4c", 0.25, 0.25, 0.0028], ["Ga", "8f", 0.1338, 0.8662, 0.25]], "relaxed_in": "r²SCAN", "starting_structure": "a measured one from the Crystallography Open Database"}, "ground_state": {"method": "r²SCAN", "program": "our DFT code", "energy_above_hull_meV_per_atom": 0, "magnetic_order": "ferromagnetic", "kind_of_order_is_decided_in_this_method": false}, "notes_on_the_results": {"notes": ["The remaining notes are on the crystal's structure and ground state.", "Learned potentials relaxed some other structures of this formula and put them higher, and DFT didn't calculate them, so one may still be lower.", "The magnetic order is undecided, since a rougher run with opposed spins, which are slight within the atomic spheres, ended near or below parallel spins and wasn't followed up. DFT often gives a metal weak moments that the real one lacks, so this one's may not be real."]}, "run_times": {"this_property": ["Our DFT code, r²SCAN single point with Bader charges, 2 runs (32 atoms, 100 k-points, spin-polarised): 2.2 to 4.4 min each on 16 vCPUs (AMD EPYC)."]}}